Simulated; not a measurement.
{"formula": "Zr5Sn4", "space_group": "P6_3/mcm", "property": "shifts of the vibrations at Γ with pressure", "method": {"name": "harmonic modes at Γ, from force constants by perturbation theory in r²SCAN, in cells with 2% less and more volume, with the shape and atoms relaxed", "program": "The DFT code, with our own scripts for the modes and their slopes", "known_error": "In our only test on a metal, Sb, the slope was nearly twice the measured one, while in 14 insulators without moments, half of 62 measured slopes, all under 10 cm⁻¹ per GPa, were met within 0.4."}, "notes": ["A Grüneisen parameter is −d ln ν/d ln V, and a slope is that times the frequency over the bulk modulus, both at zero pressure and 0 K.", "In our tests, two codes' Grüneisen parameters differed by up to 0.15 for lines above 170 cm⁻¹, and mostly by up to 0.4 for those from 90 to 150, and none under 90 was compared. For a line near 90 cm⁻¹ that pressure softens fast, they were −5.9 and −4.4.", "In our tests on 20 non-magnetic metals in r²SCAN, 1.5 times the k-points along each axis changed the highest line's Grüneisen parameter by 3% or less in 18, and by 10 and 14% in the other two.", "The k-points can move a metal's low modes far: in our tests a denser mesh raised one by half in one metal, and made a large imaginary one real in another.", "The values leave out spin–orbit coupling."], "caution": "Some of these results are doubtful; see the notes after them.", "structure": {"cell": {"a": 8.825, "c": 5.957}, "sites": [["Zr", "4d", "1/3", "2/3", 0], ["Zr", "6g", 0.2796, 0, 0.25], ["Sn", "2b", 0, 0, 0], ["Sn", "6g", 0.6126, 0, 0.25]], "relaxed_in": "r²SCAN", "starting_structure": "a calculated one from the Materials Project"}, "values": {"highest_mode_slope_cm-1_per_GPa": 3.5, "highest_mode_gruneisen_parameter": 1.53, "least_gruneisen_parameter_of_modes_from_50_cm-1": 0.7, "modes": [{"frequency_cm-1": 74, "symmetry": "E2u", "allowed_in": "neither Raman nor infrared", "gruneisen_parameter": 0.9, "slope_cm-1_per_GPa": 0.6, "kinetic_energy_and_motion": "Sn 59%, Zr 41%"}, {"frequency_cm-1": 84, "symmetry": "E1g", "allowed_in": "Raman", "gruneisen_parameter": 0.9, "slope_cm-1_per_GPa": 0.7, "kinetic_energy_and_motion": "Sn 68%, Zr 32%"}, {"frequency_cm-1": 86, "symmetry": "B1u", "allowed_in": "neither Raman nor infrared", "gruneisen_parameter": 1.4, "slope_cm-1_per_GPa": 1.1, "kinetic_energy_and_motion": "Sn 59%, Zr 41%"}, {"frequency_cm-1": 86, "symmetry": "E1u", "allowed_in": "infrared", "gruneisen_parameter": 1.7, "slope_cm-1_per_GPa": 1.3, "kinetic_energy_and_motion": "Sn 59%, Zr 41%"}, {"frequency_cm-1": 95, "symmetry": "E2g", "allowed_in": "Raman", "gruneisen_parameter": 1.6, "slope_cm-1_per_GPa": 1.4, "kinetic_energy_and_motion": "Zr 55%, Sn 45%"}, {"frequency_cm-1": 97, "symmetry": "A2g", "allowed_in": "neither Raman nor infrared", "gruneisen_parameter": 1.5, "slope_cm-1_per_GPa": 1.3, "kinetic_energy_and_motion": "Sn 55%, Zr 45%"}, {"frequency_cm-1": 102, "symmetry": "B2g", "allowed_in": "neither Raman nor infrared", "gruneisen_parameter": 0.7, "slope_cm-1_per_GPa": 0.7, "kinetic_energy_and_motion": "Sn 67%, Zr 33%"}, {"frequency_cm-1": 105, "symmetry": "B2u", "allowed_in": "neither Raman nor infrared", "gruneisen_parameter": 1.5, "slope_cm-1_per_GPa": 1.4, "kinetic_energy_and_motion": "Zr 53%, Sn 47%"}, {"frequency_cm-1": 118, "symmetry": "A2u", "allowed_in": "infrared", "gruneisen_parameter": 1.7, "slope_cm-1_per_GPa": 1.8, "kinetic_energy_and_motion": "Sn 77%, Zr 23%"}, {"frequency_cm-1": 123, "symmetry": "E2g", "allowed_in": "Raman", "gruneisen_parameter": 1.6, "slope_cm-1_per_GPa": 1.8, "kinetic_energy_and_motion": "Sn 58%, Zr 42%"}, {"frequency_cm-1": 127, "symmetry": "E1u", "allowed_in": "infrared", "gruneisen_parameter": 1.8, "slope_cm-1_per_GPa": 2.0, "kinetic_energy_and_motion": "Zr 55%, Sn 45%"}, {"frequency_cm-1": 129, "symmetry": "E2u", "allowed_in": "neither Raman nor infrared", "gruneisen_parameter": 1.8, "slope_cm-1_per_GPa": 2.1, "kinetic_energy_and_motion": "Sn 83%, Zr 17%"}, {"frequency_cm-1": 129, "symmetry": "A1g", "allowed_in": "Raman", "gruneisen_parameter": 1.2, "slope_cm-1_per_GPa": 1.4, "kinetic_energy_and_motion": "Sn 79%, Zr 21%"}, {"frequency_cm-1": 130, "symmetry": "B1g", "allowed_in": "neither Raman nor infrared", "gruneisen_parameter": 1.5, "slope_cm-1_per_GPa": 1.8, "kinetic_energy_and_motion": "Zr 100%"}, {"frequency_cm-1": 144, "symmetry": "A2u", "allowed_in": "infrared", "gruneisen_parameter": 1.7, "slope_cm-1_per_GPa": 2.2, "kinetic_energy_and_motion": "Zr 64%, Sn 36%"}, {"frequency_cm-1": 155, "symmetry": "E2g", "allowed_in": "Raman", "gruneisen_parameter": 2.1, "slope_cm-1_per_GPa": 3.0, "kinetic_energy_and_motion": "Zr 67%, Sn 33%"}, {"frequency_cm-1": 156, "symmetry": "E1g", "allowed_in": "Raman", "gruneisen_parameter": 1.6, "slope_cm-1_per_GPa": 2.2, "kinetic_energy_and_motion": "Zr 99%"}, {"frequency_cm-1": 159, "symmetry": "A2g", "allowed_in": "neither Raman nor infrared", "gruneisen_parameter": 2.0, "slope_cm-1_per_GPa": 3.0, "kinetic_energy_and_motion": "Zr 62%, Sn 38%"}, {"frequency_cm-1": 160, "symmetry": "E2u", "allowed_in": "neither Raman nor infrared", "gruneisen_parameter": 1.7, "slope_cm-1_per_GPa": 2.5, "kinetic_energy_and_motion": "Zr 94%"}, {"frequency_cm-1": 161, "symmetry": "B1u", "allowed_in": "neither Raman nor infrared", "gruneisen_parameter": 1.7, "slope_cm-1_per_GPa": 2.4, "kinetic_energy_and_motion": "Sn 90%"}, {"frequency_cm-1": 162, "symmetry": "B2u", "allowed_in": "neither Raman nor infrared", "gruneisen_parameter": 2.3, "slope_cm-1_per_GPa": 3.4, "kinetic_energy_and_motion": "Sn 53%, Zr 47%"}, {"frequency_cm-1": 165, "symmetry": "E2g", "allowed_in": "Raman", "gruneisen_parameter": 1.7, "slope_cm-1_per_GPa": 2.6, "kinetic_energy_and_motion": "Zr 63%, Sn 37%"}, {"frequency_cm-1": 168, "symmetry": "B2g", "allowed_in": "neither Raman nor infrared", "gruneisen_parameter": 2.2, "slope_cm-1_per_GPa": 3.3, "kinetic_energy_and_motion": "Zr 67%, Sn 33%"}, {"frequency_cm-1": 171, "symmetry": "E1u", "allowed_in": "infrared", "gruneisen_parameter": 1.81, "slope_cm-1_per_GPa": 2.8, "kinetic_energy_and_motion": "Sn 68%, Zr 32%"}, {"frequency_cm-1": 178, "symmetry": "E1u", "allowed_in": "infrared", "gruneisen_parameter": 1.84, "slope_cm-1_per_GPa": 3.0, "kinetic_energy_and_motion": "Zr 59%, Sn 41%"}, {"frequency_cm-1": 179, "symmetry": "E1g", "allowed_in": "Raman", "gruneisen_parameter": 2.06, "slope_cm-1_per_GPa": 3.3, "kinetic_energy_and_motion": "Zr 69%, Sn 31%"}, {"frequency_cm-1": 180, "symmetry": "A2u", "allowed_in": "infrared", "gruneisen_parameter": 1.69, "slope_cm-1_per_GPa": 2.8, "kinetic_energy_and_motion": "Zr 64%, Sn 36%"}, {"frequency_cm-1": 192, "symmetry": "E2u", "allowed_in": "neither Raman nor infrared", "gruneisen_parameter": 1.65, "slope_cm-1_per_GPa": 2.9, "kinetic_energy_and_motion": "Sn 53%, Zr 47%"}, {"frequency_cm-1": 201, "symmetry": "E2g", "allowed_in": "Raman", "gruneisen_parameter": 1.72, "slope_cm-1_per_GPa": 3.1, "kinetic_energy_and_motion": "Zr 73%, Sn 27%"}, {"frequency_cm-1": 216, "symmetry": "A1g", "allowed_in": "Raman", "gruneisen_parameter": 1.56, "slope_cm-1_per_GPa": 3.0, "kinetic_energy_and_motion": "Zr 79%, Sn 21%"}, {"frequency_cm-1": 232, "symmetry": "B1u", "allowed_in": "neither Raman nor infrared", "gruneisen_parameter": 1.55, "slope_cm-1_per_GPa": 3.3, "kinetic_energy_and_motion": "Zr 98%"}, {"frequency_cm-1": 233, "symmetry": "A2g", "allowed_in": "neither Raman nor infrared", "gruneisen_parameter": 1.59, "slope_cm-1_per_GPa": 3.4, "kinetic_energy_and_motion": "Zr 93%"}, {"frequency_cm-1": 240, "symmetry": "E1u", "allowed_in": "infrared", "gruneisen_parameter": 1.42, "slope_cm-1_per_GPa": 3.1, "kinetic_energy_and_motion": "Zr 64%, Sn 36%"}, {"frequency_cm-1": 253, "symmetry": "B1u", "allowed_in": "neither Raman nor infrared", "gruneisen_parameter": 1.53, "slope_cm-1_per_GPa": 3.5, "kinetic_energy_and_motion": "Zr 50%, Sn 50%"}], "bulk_modulus_GPa": 111, "percent_change_of_axes_for_1_percent_of_volume": {"a": 0.32, "c": 0.35}}, "ground_state": {"method": "r²SCAN", "program": "dft", "energy_above_hull_meV_per_atom": 0, "magnetic_order": "none"}, "notes_on_the_results": {"notes": ["If it's really a metal, free electrons largely hide the infrared lines.", "A separate calculation of its harmonic spectrum, by frozen waves, found no imaginary mode at its own wavevectors.", "The remaining notes are on the crystal's structure and ground state.", "Learned potentials relaxed some other structures of this formula and put them higher, and DFT didn't calculate them, so one may still be lower."]}, "run_times": {"this_property": ["r²SCAN relaxation in a fixed cell, 5 runs (18 atoms, 324 k-points): from 11 s (2 steps) to 34 s (3 steps) on 16 vCPUs, summing to 1.9 min.", "r²SCAN DFPT Γ-point phonons with their ground state, 3 runs (18 atoms, 324 k-points): 26 to 73 min each on 16 vCPUs, summing to 2.4 h.", "Together these used 39 vCPU-hours."]}}